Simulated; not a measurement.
{"formula": "PbCu2O2", "space_group": "C2/c", "property": "Bader charges", "method": {"name": "r²SCAN, with Bader's analysis of the density", "program": "our DFT code", "known_error": "In our tests on over 100 crystals, our DFT code's and VASP's mean charges of an element differed by 0.01 e in the median, and by about 0.3 e at most, in perchlorates, where our DFT code's match a calculation with all the electrons."}, "notes": ["A Bader charge is not an oxidation state: in a salt it's usually smaller, and in an alloy it also counts how the atoms share the space.", "Our own script averages the atoms' charges, and gives any maximum of the density on a bond between two like atoms of a non-metal or metalloid to those atoms.", "The values leave out spin–orbit coupling.", "The remaining notes are on the crystal's structure and ground state.", "r²SCAN binds monovalent Cu in oxides too weakly against divalent Cu and the metal, by about 0.1 eV for each Cu atom in our test against measurement. So it makes Cu₂O unstable against CuO and Cu, though the real one is stable.", "r²SCAN puts Cu's and Ag's filled d levels too high, so such a compound's gap is typically 0.8 to 1.5 eV too narrow, and can close.", "With spin–orbit coupling a gap in r²SCAN is usually too narrow, so it needn't be nearer the real one than the gap without."], "structure": {"cell": {"a": 8.125, "b": 8.349, "c": 6.013, "beta": 132.51}, "sites": [["Pb", "4e", 0, 0.3769, 0.25], ["Cu", "4a", 0, 0, 0], ["Cu", "4c", 0.25, 0.25, 0], ["O", "8f", 0.1709, 0.1803, 0.2074]], "relaxed_in": "r²SCAN", "starting_structure": "a measured one from the Crystallography Open Database"}, "values": {"mean_charges_e": {"Pb": 1.25, "Cu": 0.56, "O": -1.19}, "mean_basin_volumes_Å3": {"Pb": 21.9, "Cu": 14.7, "O": 11.9}}, "ground_state": {"method": "r²SCAN", "program": "our DFT code", "energy_above_hull_meV_per_atom": 15, "magnetic_order": "none"}, "run_times": {"this_property": ["Our DFT code, r²SCAN single point with Bader charges (10 atoms, 245 k-points): 24 s on 4 vCPUs (AMD EPYC)."]}}